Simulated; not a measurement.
{"material": "amorphous Al₅₈Sc₂₂Si₂₀ oxide", "nominal_atomic_percent": {"Al": 22.31, "O": 61.54, "Sc": 8.46, "Si": 7.69}, "how_its_cells_were_made": "The learned potential PET-MAD-S 1.6 cooled 6 melts of about 100 atoms (starting temperature 3100 to 3900 K) at 69 to 85 K/ps, with its pressure corrected to DFT's, to 45% of their starting temperature, and then to 300 K in a few ps. VASP, in r²SCAN+rVV10 without spin, then relaxed each glass's atoms and volume at 0 K. Springs kept the hot anions from pairing. So fast a quench leaves more disorder than a real glass has, and the composition may really crystallise or unmix.", "cell": "Number 3 of 6. One cell's values scatter about the glass's.", "atoms_in_the_cell": {"Al": 22, "O": 61, "Sc": 8, "Si": 8}, "structure": {"method": "A learned potential's quench, last relaxed in r²SCAN+rVV10 by our DFT code.", "cubic_cell_side_angstrom": 10.448, "positions_angstrom": {"Al": [[4.08, 5.49, 7.55], [9.17, 8.26, 8.41], [4.18, 7.42, 10.35], [2.97, 3.29, 5.23], [0.4, 5.59, 7.43], [0.15, 1.95, 4.14], [9.34, 5.23, 5.22], [8.37, 3.77, 8.21], [6.06, 9.82, 6.67], [1.13, 10.43, 1.86], [1.88, 8.06, 8.19], [6.59, 9.65, 9.92], [7.52, 8.02, 4.48], [0.18, 0.21, 7.09], [8.0, 2.96, 3.56], [7.68, 0.15, 3.74], [3.63, 6.86, 2.67], [4.64, 9.41, 4.35], [7.1, 6.71, 6.74], [7.33, 1.59, 1.29], [1.62, 2.73, 1.23], [9.37, 4.03, 0.75]], "O": [[1.52, 9.79, 7.9], [0.12, 10.16, 0.45], [8.39, 8.94, 9.95], [9.79, 6.11, 3.3], [2.83, 2.23, 6.6], [7.47, 7.0, 2.67], [1.46, 2.16, 9.99], [3.99, 1.34, 8.9], [9.55, 3.75, 4.24], [6.68, 1.59, 2.99], [1.21, 4.32, 8.3], [2.97, 8.49, 9.53], [8.75, 5.69, 0.79], [5.34, 10.4, 0.65], [4.69, 6.08, 9.18], [0.85, 8.3, 5.54], [9.6, 8.07, 1.56], [7.51, 0.91, 10.14], [4.51, 9.94, 5.96], [8.92, 1.43, 3.95], [9.59, 3.45, 9.52], [0.55, 4.12, 1.42], [3.52, 6.07, 0.99], [3.56, 4.84, 5.86], [2.32, 5.98, 3.46], [0.88, 9.39, 3.17], [5.74, 5.64, 6.74], [0.25, 7.21, 8.32], [7.12, 3.22, 5.26], [9.31, 9.6, 7.38], [3.63, 8.0, 4.14], [1.51, 3.1, 4.36], [6.18, 10.26, 8.33], [0.89, 1.61, 2.42], [3.98, 3.86, 8.47], [9.18, 4.83, 7.06], [4.4, 3.08, 4.2], [0.22, 1.84, 7.71], [5.12, 6.06, 3.4], [8.47, 2.9, 1.69], [2.71, 0.05, 1.03], [5.76, 2.64, 0.7], [6.97, 4.21, 9.12], [0.6, 5.64, 5.65], [8.93, 9.13, 4.34], [6.75, 8.29, 6.13], [5.91, 8.01, 10.15], [0.39, 0.43, 5.28], [2.72, 6.77, 7.32], [4.05, 8.3, 1.61], [3.28, 3.17, 1.45], [5.45, 2.31, 7.03], [8.2, 10.32, 1.86], [7.85, 2.22, 7.61], [7.95, 6.98, 8.22], [7.02, 0.57, 5.66], [4.19, 0.16, 3.05], [6.4, 9.24, 3.78], [6.96, 4.43, 3.26], [6.04, 5.43, 0.99], [7.97, 6.38, 5.22]], "Sc": [[4.73, 2.15, 2.49], [2.29, 6.94, 5.26], [2.51, 0.15, 9.42], [0.86, 4.77, 3.35], [6.77, 6.18, 9.71], [4.37, 4.41, 0.16], [6.2, 1.95, 9.19], [5.51, 4.6, 4.94]], "Si": [[4.14, 9.89, 1.58], [0.13, 9.35, 4.58], [9.0, 6.7, 2.05], [9.16, 9.47, 0.85], [6.92, 2.04, 6.32], [6.41, 5.71, 2.49], [3.93, 2.42, 7.69], [0.6, 2.92, 8.82]]}}, "density": {"method": "The volume that VASP's r²SCAN+rVV10 gave after the learned potential's quench.", "known_error": "It was 4% from the measured density (root mean square) in 45 oxide glasses and dense films.", "g_per_cm3": 3.14}, "thermal_conductivity": {"method": "Calculated by the harmonic theory of Allen and Feldman, in r²SCAN+rVV10 without spin, by our plane-wave PAW DFT code. That relaxed the cell's atoms again at its volume, to 0.003 eV/Å, and found its force constants by perturbation theory, at 500 eV and Γ. They were interpolated to 4×4×4 wavevectors, with the long-ranged forces of the Born charges. A mode's diffusivity sums its couplings to the others by the heat flux, and we gave that sum's delta function a Gaussian's standard deviation of 1.5 meV, which is four spacings of the lower half of the modes. The modes have Bose–Einstein statistics, and the structure is frozen at every temperature. Anharmonicity, the long free paths of sound waves, any electrons' heat and a film's interfaces are left out.", "known_error": "It usually reads low, and it failed its check on films. For about 55 bulk oxide glasses at room temperature, it gave a median 0.8 of the measured value, and 0.65 to 1.1 for eight in ten. About a quarter of those were measured as diffusivities, which we multiplied by our own heat capacities. For 19 oxide and nitride films the median was 0.8 too, but that range was 0.5 to 1.6, and it predicted the changes between one laboratory's films no better than assuming none. In–Zn and In–Ga–Zn oxides read 0.45 to 0.75, and no oxide of Hf or Zr could be checked. Other temperatures are nearly unchecked, and the cold values can be much lower still, as Si₃N₄'s was at 100 K.", "at_300_k_w_per_m_k": 1.22, "along_x_y_and_z_at_300_k_w_per_m_k": [1.14, 1.27, 1.26], "by_temperature_w_per_m_k": {"100 K": 0.507, "150 K": 0.775, "200 K": 0.974, "250 K": 1.12, "300 K": 1.22, "400 K": 1.36, "500 K": 1.43, "600 K": 1.48}}, "dielectric_response": {"method": "Perturbation theory in r²SCAN+rVV10 by our DFT code, on a shifted 2×2×2 mesh, with the ions' part from the harmonic modes at Γ. One soft mode can dominate that part in a cell.", "known_error": "These weren't themselves checked against measurements. In 356 oxide cells both constants were a median 2% above those of a method in VASP, whose static constant erred by about 25% against measured oxides. That one was 1.6 to 1.8 times too high for five of nine films with much La or Zr, and only 0.4 to 0.6 of the four highest measured constants, those of Nb₂O₅, SrTa₂O₆, LaLuO₃ and a bismuth borate.", "electronic_dielectric_constant": 2.97, "static_dielectric_constant": 8.49, "mean_born_charges_e": {"Al": 2.81, "O": -1.89, "Sc": 3.48, "Si": 3.23}}, "run_times": ["r²SCAN+rVV10 relaxation, perturbation theory with a field and Allen–Feldman sums in our DFT code (99 atoms): 336 s on 16 vCPUs (AMD EPYC)."]}